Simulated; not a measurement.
{"formula": "SrTb2S4", "space_group": "Pnma", "property": "elastic stiffness", "method": {"name": "r²SCAN, from the stresses under strains of about 1% with the atoms relaxed, at 0 K", "program": "our DFT code", "known_error": "In our tests of r²SCAN on semiconductors and insulators without moments, the bulk modulus was typically 6% from the measured one (167 crystals), and the shear modulus 4%, mostly too high (57)."}, "notes": ["The constants are the independent ones, in Voigt's notation, with x along a and y in the plane of a and b.", "The first three moduli are a polycrystal's, as Hill's means of Reuss's and Voigt's bounds, and they give the sound speeds and the Debye temperature. The hydrostatic bulk modulus is a single crystal's, in the limit of zero pressure. The minimum conductivity is Cahill's estimate of what vibrations alone would carry in the same solid fully disordered, at high temperature, and isn't the crystal's.", "An elastically stable crystal can still have unstable vibrations.", "With 4f held in the core, any softening from those electrons' order or their response to a strain is left out. In our tests on 19 such crystals of trivalent lanthanides, eight of them elements, the bulk modulus was typically 4% from the measured one.", "The remaining notes are on the crystal's structure and ground state.", "Tb is calculated as trivalent, with its 4f electrons held in the core, so their moment and levels are left out. Its PAW file is pslibrary's, regenerated with an added f projector that was set by agreement with VASP.", "The gap in r²SCAN is usually too narrow, but the 4f levels that are left out, above all Pr's and Tb's, can really lie inside a wide gap, and make the real one narrower still."], "values": {"bulk_modulus_GPa": 61.6, "shear_modulus_GPa": 33.4, "young_modulus_GPa": 84.8, "poisson_ratio": 0.27, "elastically_stable": true, "elastic_constants_GPa": {"C11": 81.6, "C12": 36.1, "C13": 35.9, "C22": 132, "C23": 45.8, "C33": 122, "C44": 41.4, "C55": 25.5, "C66": 31.3}, "density_g_per_cm3": 5.11, "hydrostatic_bulk_modulus_GPa": 59.9, "bulk_modulus_bounds_GPa": [59.9, 63.4], "shear_modulus_bounds_GPa": [32.6, 34.1], "universal_anisotropy_index": 0.29, "bulk_over_shear_modulus": 1.85, "young_moduli_along_x_y_z_GPa": [66.5, 107, 98.0], "linear_compressibilities_along_x_y_z_per_TPa": [8.74, 3.71, 4.25], "longitudinal_sound_speed_km_per_s": 4.56, "transverse_sound_speed_km_per_s": 2.56, "mean_sound_speed_km_per_s": 2.85, "debye_temperature_K": 290, "minimum_lattice_thermal_conductivity_W_per_m_K": 0.63}, "measured": ["Measured: density 5.16 g/cm³ (CaFe2O4 type, X-ray density)."], "structure": {"cell": {"a": 12.038, "b": 4.007, "c": 14.391}, "sites": [["Sr", "4c", 0.2428, 0.25, 0.1614], ["Tb", "4c", 0.0691, 0.25, 0.39], ["Tb", "4c", 0.0807, 0.25, 0.8988], ["S", "4c", 0.0852, 0.25, 0.579], ["S", "4c", 0.2922, 0.25, 0.8242], ["S", "4c", 0.3692, 0.25, 0.5268], ["S", "4c", 0.478, 0.25, 0.284]], "relaxed_in": "r²SCAN", "starting_structure": "a calculated one from the Materials Project"}, "ground_state": {"method": "r²SCAN", "program": "our DFT code", "energy_above_hull_meV_per_atom": 0, "magnetic_order_without_4f_moments": "none"}, "run_times": {"this_property": ["Our DFT code, r²SCAN relaxation in a fixed cell for the elastic constants, 7 runs (28 atoms, 24 k-points): from 20 s (3 steps) to 40 s (4 steps) on 16 vCPUs, summing to 3.8 min."]}}